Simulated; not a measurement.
{"formula": "K3B6O10Br", "space_group": "R3m", "property": "point defect", "of": {"defect": "Br vacancy"}, "method": {"name": "DD-RSH-CAM supercell at one k-point, with the atoms held where r²SCAN left them after a search in PBEsol, and corrected for its size", "program": "VASP 6.6.1, with our DFT code for the band gap and the permittivities, and pydefect 0.10.1 for the correction", "known_error": "Seven anion vacancies' levels were 0.2 eV from measured ones on average."}, "notes": ["Charges from +1 to −1 were calculated, in a supercell of 80 atoms whose images lie 10.1 Å apart. There, at one mean-value k-point, away from Γ, VASP relaxed six defect structures with PBEsol, and then, with r²SCAN, the best at each charge that the defect held. A relaxation stops, often at its first step in the second functional, once it is predicted to gain under 4 meV more in the first or 8 meV in the second, and that gain is counted. One that runs out of steps may have up to 50 meV left. The size correction (after Kumagai and Oba) uses a static permittivity of 4.9 to 5.1 by axis.", "The remaining notes are on the crystal's structure and ground state.", "The gap in r²SCAN is typically 20 to 30% too narrow, by our tests."], "caution": "Some of these results are doubtful; see the notes after them.", "values": {"host_band_gap_eV": 8.84, "stable_charges": [1, 0, -1], "transition_levels": [{"charges": "+1/0", "above_valence_band_eV": 6.02, "below_conduction_band_eV": 2.82}, {"charges": "0/-1", "above_valence_band_eV": 7.7, "below_conduction_band_eV": 1.14}]}, "structure": {"cell": {"a": 10.114, "c": 8.859}, "sites": [["K", "9b", 0.1527, 0.8473, 0], ["B", "9b", 0.1501, 0.8499, 0.5538], ["B", "9b", 0.2461, 0.7539, 0.3359], ["O", "3a", 0, 0, 0.6624], ["O", "9b", 0.2222, 0.7778, 0.4928], ["O", "18c", 0.1002, 0.4328, 0.2572], ["Br", "3a", 0, 0, 0.2205]], "relaxed_in": "r²SCAN", "starting_structure": "a measured one from the Crystallography Open Database"}, "ground_state": {"method": "r²SCAN", "program": "our DFT code", "energy_above_hull_meV_per_atom": 0, "magnetic_order": "none"}, "notes_on_the_results": {"notes": ["VASP then ran DD-RSH-CAM on three of the defect's structures and on the perfect cell, with the atoms held. Those are the states that were stable in r²SCAN or might become so, and the hybrid hasn't tested any other charge. The valence-band top is the perfect cell's highest level, moved by r²SCAN's step from its k-point to the true top, and the gap of 8.8 eV is DD-RSH-CAM's by our DFT code. DD-RSH-CAM's share of exact exchange falls from 100% at short range to 40% at long range, which is the inverse of the crystal's electronic permittivity, and is half way between at 0.3 Å.", "As the Fermi level rises through the gap, the defect's charge goes from +1 to 0, then −1. (+1/0) lies 6.02 eV above the valence-band top and 2.82 eV below the conduction-band bottom. (0/−1) lies 7.70 eV above the valence-band top and 1.14 eV below the conduction-band bottom.", "Counting from the valence-band top, the study from r²SCAN's energies, in HSE06's gap of 6.7 eV, has (+1/0) at 4.61 eV; (0/−1) at 6.29 eV. That puts (+1/0) 2.04 eV and (0/−1) 0.37 eV below HSE06's conduction-band bottom.", "At a charge of +1, its 6 nearest K (at first 3.32 Å away) move about 0.2 Å outwards, its 10 nearest O (at first 3.91 to 4.00 Å away) move by under 0.05 Å on average, and its 3 nearest B (at first 3.95 Å away) move by under 0.05 Å on average. At a charge of 0, with one unpaired electron and 82% of the atoms' spin on six K, its 6 nearest K (at first 3.32 Å away) move by under 0.05 Å on average, its 10 nearest O (at first 3.91 to 4.00 Å away) move by under 0.05 Å on average, and its 3 nearest B (at first 3.95 Å away) move by under 0.05 Å on average. At a charge of −1, its 6 nearest K (at first 3.32 Å away) move about 0.1 Å inwards, its 10 nearest O (at first 3.91 to 4.00 Å away) move by under 0.05 Å on average, and its 3 nearest B (at first 3.95 Å away) move by under 0.05 Å on average.", "In the study in r²SCAN, the last electron at a charge of −1 is bound hardly more deeply, if at all, than one that traps itself in the perfect crystal, which gains 0.92 eV with its self-interaction avoided. So it may belong or pass to the host, and that charge may not be stable. In our tests on nine oxides of Zn, Cd or main-group metals, DD-RSH-CAM's gap was always wider than the measured one, by 0.7 eV on average. So this gap may be too wide, and levels may lie nearer one edge or both than is given."]}, "run_times": {"this_property": ["Our DFT code, r²SCAN DFPT permittivity and Born charges with their ground state (20 atoms, 54 k-points, further k-points of its own for the field's response): 7 s on 16 vCPUs (AMD EPYC).", "Our DFT code, RPA@r²SCAN dielectric matrix at one q-point with its ground state (20 atoms, 4 k-points, 1,091 empty bands, 150 eV screening cutoff): 12 s on 16 vCPUs (AMD EPYC).", "Our DFT code, DD-RSH-CAM single point (20 atoms, 3×3×3 k-mesh): 44 s on 16 vCPUs (Intel Xeon).", "Our DFT code, r²SCAN single point (20 atoms, 54 k-points): 11 s on 4 vCPUs (AMD EPYC).", "Our DFT code, HSE06 single point (20 atoms, 3×3×3 k-mesh): 18 s on 16 vCPUs (Intel Xeon).", "Our DFT code, r²SCAN single point with band energies (20 atoms, 100 k-points, bands at 4 k-points): 15 s on 4 vCPUs (Intel Xeon).", "Our DFT code, r²SCAN DFPT Γ-point phonons, permittivity and Born charges with their ground state (20 atoms, 54 k-points, further k-points of its own for the field's response): 35 s on 16 vCPUs (AMD EPYC).", "pydefect, finite-size charge corrections, 7 runs: 2 to 4 s each on 4 vCPUs (AMD EPYC), summing to 17 s.", "Its runs, timed or not, include those on the perfect crystal, and the semilocal search for the defect's structures."]}}